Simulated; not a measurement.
{"fragment": "SiBr2Cl", "formula": "SiBr2Cl", "face": "C54-TiSi₂(111)", "about": "Part of a network of reactions for the thermal atomic layer deposition of TiSi2 on itself. The slab was cut from the crystal at rev-vdW-DF2's lattice (a = 4.805, b = 8.267, c = 8.541 Å), and is 6.9 Å thick, with its lowest 42% of atoms held and Si outermost. In rev-vdW-DF2 it had the lowest surface energy of 26 endings of 9 low-index faces that aren't polar, each in its smallest cell, at chemical potentials midway between those of the film's equilibria with its two neighbouring solids. In rev-vdW-DF2's tests of this slab with Cl, CO and an adatom, a finer k-mesh than the energies' moved an energy of adsorption by up to 0.01 eV (1.1%), a wider cell (where the site was the same) by 0.006 eV (0.5%), and more held layers by 0.04 eV (3.5%), where the percentages are of those energies' mean size. The film is taken to be this form of the crystal, though it may grow in another, or be amorphous.", "method": "Plane-wave PAW DFT. rev-vdW-DF2 made the structures and vibrations, from starts that learned potentials proposed, and r²SCAN+rVV10, optB88-vdW and RPBE are single points on those structures. optB88-vdW is close kin to rev-vdW-DF2, so their agreement shows little, and RPBE has no dispersion, so it binds large fragments too weakly. A star marks what is adsorbed. Each fragment is alone in its cell on a clean face, where a film that grows is crowded and rough. Energies are electronic, with no zero-point energy unless they say so. The slab is Ti24Si48, with its lowest 30 atoms held, in a cell of 1.36 nm² by 22.5 Å, with a dipole correction. Its k-mesh is 2×2 shifted for structures and 3×3 for energies, which are extrapolated from a Gaussian smearing of 0.2 eV. Each energy had a search for lower electronic states. rev-vdW-DF2's also tested for a magnet, and the other methods have spin only where it found one. Free molecules and solids were relaxed in rev-vdW-DF2 too, in cells and meshes of their own, and each method has one cutoff for them and the slab. Atoms count as bonded within 1.22 times the sum of their covalent radii plus 0.1 Å, and hollows of different stacking aren't told apart. Wavenumbers are with the slab held still, so by the reduced mass the stretch of a bond to one of its atoms is too low, by up to about half where that atom is much the lighter.", "search": "The learned potential PET-MAD relaxed 112 starts, which were made by docking it at random sites. It then tried 64 changes to the lowest. Another learned potential relaxed 144 more starts. DFT relaxed 5 of the proposed structures.", "known_errors": ["Against 9 binding energies of H, O and small molecules on Ru, Rh and Ir, derived from measurements, the mean absolute error was 0.33 eV (29% of the mean size) in rev-vdW-DF2, 0.49 (43%) in r²SCAN+rVV10, 0.33 (29%) in optB88-vdW and 0.29 (25%) in RPBE. In rev-vdW-DF2, all of them were too strong. RPBE's error is mostly that of NH₃ and two alkanes, which it binds too weakly or not at all. In rev-vdW-DF2, 7 differences between them of over 0.2 eV (0.61 on average) were 25% off, and 100% had the right sign. So rev-vdW-DF2 missed our pass mark (0.2 eV and 25%, with differences under 50% off and 85% right in sign). Trends between faces are barely tested. No measured case had a halogen, a precursor or a large ligand, or was on Mo or a compound.", "A random 75 early fragments were searched again, about three times as hard and from another seed. In rev-vdW-DF2 that found a state over 0.1 eV lower (3% of a mean formation energy) in 6 of them, by at most 0.8 eV. The larger ones among them had had about 50 to 65 starts on PET-MAD, where later ones have 112."], "first_starts_that_became_something_else_on_PET-MAD": {"SiBrCl* + Br*": 15}, "formation_energy_eV": {"reaction": "HCl(g) + SiH4(g) + 2 HBr(g) → SiBr2Cl* + 3.5 H2(g)", "rev-vdW-DF2": -3.34, "r²SCAN+rVV10": -3.33, "optB88-vdW": -3.42, "RPBE": -2.13, "range": "1.29 eV, 42% of their mean size (0.09 eV without RPBE)", "signs": "agree"}, "in_rev-vdW-DF2": {"bonded": "Si to 1 Si and 1 Ti", "bonds_to_the_slab_Å": {"Si2–Ti(s)": [2.59], "Si2–Si(s)": [2.87]}, "own_bonds_Å": {"Cl1–Si2": 2.12, "Si2–Br3": 2.3, "Si2–Br4": 2.34}, "bader_charge_e": -0.53, "bader_charges_e": {"Cl1": -0.74, "Si2": 1.43, "Br3": -0.63, "Br4": -0.6}, "work_function_eV": {"clean": 4.68, "with_it": 5.28}, "d_band_centre_of_the_bonded_atoms_when_clean_eV": 1.13, "largest_move_of_a_slab_atom_Å": 0.07, "wavenumbers_cm-1": "16 24 35 74 77 99 117 134 185 329 360 449", "poses_and_their_eV_above_it_on_the_structures_mesh": [["Si to 1 Si and 1 Ti", 0.0], ["Si to 1 Si and 1 Ti", 0.02]], "structure_Å": "Cl1 0.00 0.00 2.69; Si2 1.54 -0.96 1.60; Br3 1.62 -3.03 2.59; Br4 3.40 0.05 2.60; Ti(s) 1.26 -0.65 -0.95; Si(s) -0.37 -2.36 -0.01"}, "run_times": ["a search for a fragment's poses with the learned potential PET-MAD (76 atoms): 263 s on 16 vCPUs (AMD EPYC).", "relaxations with a learned potential, and not DFT (76 atoms): 12 s on one shared H100.", "rev-vdW-DF2 relaxation of a slab, 6 runs (72 to 76 atoms): 25 to 96 s each on 16 vCPUs (AMD EPYC).", "rev-vdW-DF2 single point on a slab, with a search for lower electronic states, 3 runs (72 to 76 atoms): 15 to 302 s each on 16 vCPUs (AMD EPYC, Intel Xeon).", "r²SCAN+rVV10 single point on a slab, with a search for lower electronic states, 2 runs (72 to 76 atoms): 68 to 138 s each on 16 vCPUs (AMD EPYC).", "optB88-vdW single point on a slab, with a search for lower electronic states, 2 runs (72 to 76 atoms): 23 to 51 s each on 16 vCPUs (AMD EPYC, Intel Xeon).", "RPBE single point on a slab, with a search for lower electronic states, 2 runs (72 to 76 atoms): 31 to 39 s each on 16 vCPUs (AMD EPYC).", "rev-vdW-DF2 force constants of an adsorbate by finite differences in the DFT code (76 atoms): 301 s on 16 vCPUs (AMD EPYC)."]}